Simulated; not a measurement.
{"formula": "LaFe4As12", "space_group": "Im-3", "property": "magnetic moments under pressure", "method": {"name": "r²SCAN, from cells of slightly less and more volume with the shape and atoms relaxed, at 0 K", "program": "dft", "known_error": "In our tests of r²SCAN on three strongly magnetic metals, the net moment's fall with pressure was within 12% of the measured one in two of them, but three times too small in YFe₂, and in 29 crystals whose d ln m/d ln V was 1 or more, another meta-GGA found no magnetic order in half, and typically differed by a factor of two in the rest."}, "caution": "The crystal's structure or ground state is in some doubt; see the notes after the results.", "values": {"log_moment_slope_with_log_volume": 3.71, "hydrostatic_bulk_modulus_GPa": 125}, "structure": {"cell": {"a": 8.307}, "sites": [["La", "2a", 0, 0, 0], ["Fe", "8c", 0.25, 0.25, 0.25], ["As", "24g", 0, 0.1554, 0.3444]], "relaxed_in": "r²SCAN", "starting_structure": "a calculated one from the Materials Project"}, "ground_state": {"method": "r²SCAN", "program": "dft", "energy_above_hull_meV_per_atom": 0, "magnetic_order": "ferromagnetic"}, "notes_on_the_results": {"notes": ["With 2% less and more volume (steps of 0.02 in ln V), and the shape and atoms relaxed, in the same magnetic order, the pressure changes by +2.63 and −2.39 GPa, which is a bulk modulus of 125 GPa.", "The integral of the spin density's size, which is 0.12 μB per atom, changes by −6.90% when squeezed and by +7.92% when stretched, so d ln m/d ln V is 3.71. The net moment changes by −0.012 and +0.017 μB per formula unit.", "The remaining notes are on the crystal's structure and ground state.", "DFT often gives a metal weak moments that the real one lacks, so this one's may not be real.", "The ground state's Fermi level lies about 0.6 eV below a gap of about 0.5 eV, with 1 hole between them for every 17 atoms."]}, "run_times": {"this_property": ["r²SCAN relaxation in a fixed cell, 3 runs (17 atoms, 7×7×7 k-mesh, spin-polarised): from 19 s (3 steps) to 27 s (2 steps) on 16 vCPUs (AMD EPYC), summing to 72 s."]}}